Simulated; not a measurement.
{"formula": "Rb2Ac2HfSe6", "space_group": "C2/m", "property": "relaxed structure and formation energy", "method": {"name": "r²SCAN+rVV10", "program": "dft", "known_error": "On compounds with a large volume per atom in our tests, it missed measured formation enthalpies by 0.06 eV per atom and volumes by 1.7% on average."}, "notes": ["A learned potential took the relaxation's first steps, and DFT finished it. No distortion of lower symmetry was looked for, except any that an order of spins or orbitals brings, so the crystal may be unstable against one.", "The values with spin–orbit coupling rest on a further run, with no atom moved. All the others leave it out.", "The hull is built from a list of measured and predicted phases of these elements, in the same method. Most of those were relaxed by a learned potential and then loosely by DFT, which in a few left the potential's cell as it was.", "In our tests the cohesive energies of 22 transition metals missed by 0.4 eV per atom on average, and a compound carries its elements' errors in proportion.", "A label such as Se1 counts that element's sites, in the structure's order.", "The formation energy is relative to bcc Rb, fcc Ac, hcp Hf and trigonal Se.", "Our list of phases has no other structure of this formula, so none was compared.", "Actinium has no stable isotope, so this crystal is radioactive.", "The gap in r²SCAN+rVV10 is typically 20 to 30% too narrow, by our tests.", "With spin–orbit coupling a gap in r²SCAN+rVV10 is usually too narrow, so it needn't be nearer the real one than the gap without."], "structure": {"cell": {"a": 7.59, "b": 12.866, "c": 8.384, "beta": 108.08}, "sites": [["Rb", "4g", 0, 0.1743, 0], ["Ac", "4h", 0, 0.3342, 0.5], ["Hf", "2c", 0, 0, 0.5], ["Se", "4i", 0.2221, 0, 0.3028], ["Se", "8j", 0.2173, 0.1483, 0.6985]], "relaxed_in": "r²SCAN+rVV10", "before_relaxation": {"source": "a calculated one from the Alexandria database", "space_group": "C2/m", "cell": {"a": 7.643, "b": 12.954, "c": 8.552, "beta": 107.47}, "sites": [["Rb", "4g", 0, 0.1713, 0], ["Ac", "4h", 0, 0.3341, 0.5], ["Hf", "2c", 0, 0, 0.5], ["Se", "4i", 0.2248, 0, 0.3068], ["Se", "8j", 0.2145, 0.1488, 0.6941]]}}, "values": {"formation_energy_eV_per_atom": -1.887, "energy_above_hull_meV_per_atom": 65, "cohesive_energy_eV_per_atom": 4.82, "band_gap_eV": 2.38, "gap_is_direct": false, "least_direct_gap_eV": 2.44, "density_g_per_cm3": 5.45, "volume_Å3_per_atom": 35.38, "magnetic_order": "none", "formation_energy_with_spin_orbit_eV_per_atom": -1.884, "band_gap_with_spin_orbit_eV": 2.23, "least_direct_gap_with_spin_orbit_eV": 2.41, "dimensions_of_bonding": 3, "is_polar": false, "nearest_neighbours_Å": {"Hf–Se": 2.7, "Ac–Se": 3.08, "Rb–Se": 3.41}, "neighbours": {"Rb": "6 Se (2 at 3.41, 2 at 3.44 and 2 at 3.58 Å) [RbSe₆ octahedron, angles 68 to 105°]", "Ac": "6 Se (2 at 3.08, 2 at 3.09 and 2 at 3.11 Å) [AcSe₆ octahedron, angles 77 to 98°]", "Hf": "6 Se (2 at 2.70 and 4 at 2.73 Å) [HfSe₆ octahedron]", "Se1": "1 Hf at 2.70 Å, 2 Ac at 3.09 Å and 2 Rb at 3.41 Å", "Se2": "1 Hf at 2.73 Å, 2 Ac at 3.08 and 3.11 Å and 2 Rb at 3.44 and 3.58 Å"}, "lowest_mixture_of_other_formulas": [{"formula": "Rb2HfSe3", "space_group": "Pnma", "share_of_atoms": 0.455, "formation_energy_eV_per_atom": -1.569, "structure_is_from": "Alexandria"}, {"formula": "RbAc5Se8", "space_group": "I-4", "share_of_atoms": 0.424, "formation_energy_eV_per_atom": -2.32, "structure_is_from": "Alexandria"}, {"formula": "Ac2HfSe5", "space_group": "Pnma", "share_of_atoms": 0.121, "formation_energy_eV_per_atom": -2.096, "structure_is_by_analogy": true}], "energy_above_that_mixture_meV_per_atom": 65}, "notes_on_the_results": {"notes": ["Through its 6 Se, Ac shares edges with 3 Ac and 3 Hf. Through its 6 Se, Hf shares edges with 6 Ac. That count leaves out Rb.", "No moments survive from a start with parallel spins.", "The band gap is indirect, from Γ to the zone-boundary point k = (0, 1, 0). The least direct gap lies at the zone-boundary point k = (0, 1, 0). Here k is in the reciprocal axes of the conventional cell."]}, "run_times": {"relaxation_and_ground_state": ["The learned potential PET-MAD, first guess at the structure, which DFT may not use (11 atoms): 12 s on 4 vCPUs (AMD EPYC).", "r²SCAN+rVV10 single point, 2 runs (11 atoms, 3×3×3 k-mesh): 59 s and 1.8 min (spin-polarised) on 4 vCPUs (Intel Xeon).", "r²SCAN+rVV10 relaxation, 2 runs (11 atoms): 51 s (100 k-points, 2 steps) and 76 s (3×3×3 k-mesh, 9 steps) on 16 vCPUs.", "r²SCAN+rVV10 single point with band energies (11 atoms, 3×3×3 k-mesh, bands at 77 k-points): 15 s on 16 vCPUs (AMD EPYC).", "r²SCAN+rVV10 single point with band energies (11 atoms, 3×3×3 k-mesh, bands at 10 k-points): 47 s on 4 vCPUs (Intel Xeon).", "r²SCAN+rVV10+SOC single point with band energies, 2 runs (11 atoms, 3×3×3 k-mesh): 93 s (bands at 9 k-points) and 12 min (with a search for the band edges over many further k-points) on 16 vCPUs (Intel Xeon).", "Together these used 4.5 vCPU-hours."]}}